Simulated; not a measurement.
{"formula": "AgAlSiO4", "space_group": "I-4", "property": "electronic permittivity and Born charges", "method": {"name": "HSE06 perturbation theory, with the ions held, on the structure from r²SCAN", "program": "dft", "known_error": "In our tests of HSE06 on 19 crystals without moments, the electronic permittivity was typically 2% from the measured one, and at worst 35% too low."}, "notes": ["The indices and the reflectance, at normal incidence, hold well below the gap and above the vibrations, and the polarisability is by Clausius and Mossotti's relation. A single permittivity is a mean over directions, and the single index and the reflectance follow from the mean electronic permittivity. The principal indices are listed lowest first, and the birefringence is their spread.", "Tensors have x along a and y in the plane of a and b, and a Born tensor is that of the atom at its site's listed position, with a row for each direction of the field.", "The structure's stability wasn't tested in HSE06.", "The remaining notes are on the crystal's structure and ground state.", "r²SCAN puts Cu's and Ag's filled d levels too high, so such a compound's gap is typically 0.8 to 1.5 eV too narrow, and can close."], "structure": {"cell": {"a": 4.991, "c": 7.614}, "sites": [["Ag", "2a", 0, 0, 0], ["Al", "2b", 0, 0, 0.5], ["Si", "2c", 0, 0.5, 0.25], ["O", "8g", 0.1246, 0.2633, 0.3716]], "relaxed_in": "r²SCAN", "starting_structure": "a calculated one from the Alexandria database"}, "values": {"electronic_permittivity": 2.72, "refractive_index": 1.65, "principal_refractive_indices": [1.645, 1.651, 1.651], "birefringence": 0.005, "reflectance_below_the_gap": 0.06, "electronic_polarisability_Å3_per_formula_unit": 8.25, "electronic_permittivity_tensor": [[2.72, 0, 0], [0, 2.72, 0], [0, 0, 2.71]], "born_charges_e": [{"site": "Ag", "mean": 1.29, "tensor": [[1.35, 0.07, 0], [-0.07, 1.35, 0], [0, 0, 1.15]]}, {"site": "Al", "mean": 2.77, "tensor": [[2.85, -0.12, 0], [0.12, 2.85, 0], [0, 0, 2.61]]}, {"site": "Si", "mean": 3.12, "tensor": [[3.0, -0.03, 0], [0.03, 3.0, 0], [0, 0, 3.37]]}, {"site": "O", "mean": -1.8, "tensor": [[-1.55, -0.07, -0.27], [-0.11, -2.05, 0.55], [-0.23, 0.53, -1.78]]}]}, "ground_state": {"method": "r²SCAN", "program": "dft", "energy_above_hull_meV_per_atom": 30, "magnetic_order": "none"}, "run_times": {"this_property": ["HSE06 single point (7 atoms, 3×3×3 k-mesh): 6 s on 16 vCPUs (Intel Xeon).", "HSE06 DFPT permittivity and Born charges with their ground state (7 atoms, 3×3×3 k-mesh, further k-points of its own for the field's response): 16 s on 16 vCPUs (Intel Xeon).", "Together these used 5.9 vCPU-minutes."]}}